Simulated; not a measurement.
{"reaction": "BeCl2 → BeCl + Cl", "what": "Loss of Cl from beryllium dichloride as a radical, in the gas", "about": "Each species is calculated as one uncharged molecule in vacuum, in its lowest form found, whatever its form in a real solid, liquid or vapour. Molecules are chosen to fill series, and some have never been made.", "series": ["Loss of Cl from MCl2 as a radical, in the gas", "Loss of X from BeX2 as a radical, in the gas"], "method": {"program": "The DFT code, in Gaussian basis sets, with all electrons and scalar relativity (X2C).", "structures": "Shapes, conformers and spins were searched with the learned potential OrbMol-v2. The lowest few of each spin were then relaxed in PBE0-D3(BJ), which also gave the harmonic vibrations. That used x2c-TZVPPall on C and H, and the energies' basis on other atoms.", "energies": "Single points on those structures, each with a search for lower electronic states, in x2c-TZVPPall (quadruple zeta from K on) with added diffuse functions, and with no counterpoise correction. Open shells are unrestricted, and so is a singlet where that lowers it. Each species has the spin that is lowest in ωB97M-V, which is the main method. ωB97M(2) is a double hybrid.", "CCSD(T)": "On restricted Hartree–Fock orbitals, in x2c-TZVPPall, plus MP2's change on going to x2c-QZVPPall with added diffuse functions. Hf to Hg instead have cc-pwCVTZ-PP and cc-pwCVQZ-PP, with core potentials. The valence is correlated, with any shells just under it, and the rest is frozen. It isn't extrapolated to a complete basis.", "thermal_terms": "An ideal gas at 1 bar, of rigid rotors with PBE0-D3(BJ)'s unscaled harmonic vibrations. The entropy of modes under about 100 cm⁻¹ is damped by Grimme's formula. Only one conformer counts, so entropies and free energies of floppy molecules are rough. All the methods share these terms, and the spin–orbit shift.", "charges_and_bond_orders": "Intrinsic charges and spin populations come from the DFT code's own form of intrinsic atomic orbitals, and bond orders are Wiberg–Mayer indices in similar orbitals.", "spin_orbit_coupling": "Only degenerate radicals' first-order lowering is counted, from their PBE0 orbitals, or for a free atom from the DFT code's built-in PBE atom."}, "check_against_measurements": "This reaction counts as unchecked, as the check had too few cases like it. On 36 measured main-group bond enthalpies (nearly all to H, halogens or alkyls, and none of them to Ga or In), ωB97M-V is off by a mean of 10 kJ/mol (3.1%), and passes the marks that were set beforehand.", "check_of_the_search": "Of 139 random reactions that were searched again, with 2.5 times the effort and other random starts, 0 of 263 species and 2 of 32 saddles came out over 4 kJ/mol lower. The largest fall in a barrier was 41 kJ/mol (13%). The reaction enthalpies moved by a mean of 0.1 kJ/mol (0.04%). That leaves out 1 whose repeat hadn't ended.", "products_less_reactants": {"enthalpy_at_298_K_kJ_per_mol": {"ωB97M-V": 551.4, "PBE0-D3(BJ)": 528.5, "r²SCAN-D4": 530.0, "ωB97M(2)": 531.3, "CCSD(T)": 536.6}, "agreement": "The 5 values agree on its sign. They span 23 kJ/mol, or 4% of ωB97M-V's.", "its_parts_kJ_per_mol": {"ωB97M-V electronic energy": 559.2, "spin–orbit shift": -3.7, "PBE0-D3(BJ) zero-point energy": -7.1, "heating to 298 K": 2.9}, "PBE0-D3(BJ)_entropy_at_298_K_J_per_mol_K": 132, "ωB97M-V_Gibbs_energy_at_1_bar_kJ_per_mol": {"298 K": 512, "500 K": 485, "700 K": 459}, "D3(BJ)_dispersion's_part_of_PBE0's_value_kJ_per_mol": 2.7}, "the_broken_bond_in_PBE0-D3(BJ)": {"ligand": "Cl", "distances_Å": {"Be–Cl": 1.797}, "bond_order": 0.52, "relaxed_force_constant_N_per_m": 317, "ligand's_intrinsic_charge_e": -0.76, "ligand's_Bader_charge_e": -0.85, "electronic_energy_to_part_the_unrelaxed_fragments_kJ_per_mol": 535, "their_relaxation_afterwards_kJ_per_mol": {"the rest": 0, "the ligand": 0}}, "ceilings_on_the_rate": {"method": "A rough ceiling, as no path was searched: the equilibrium constant, times the rate at which the two products would rejoin if every collision of hard spheres 5 Å across did so, and at most kT/h. A barrier to rejoining, a change of spin or the need to line up makes the real rate lower, perhaps by powers of ten. It's the forward rate alone, in the high-pressure limit, so a small molecule at a reactor's pressure can be far slower, and a surface far faster. The rates aren't checked against measurements, and an error of 10 kJ/mol changes one 8-fold at 300 °C. The methods share their entropies, whose error can be tenfold too, and isn't in the spread.", "200 °C": {"log10_of_the_rate_per_s": {"ωB97M-V": -44.0, "PBE0-D3(BJ)": -41.5, "r²SCAN-D4": -41.7, "ωB97M(2)": -41.8, "CCSD(T)": -42.4}, "spread_across_methods_in_powers_of_ten": 2.5, "in_ωB97M-V": {"set_by": "the products' parting", "ΔH_kJ_per_mol": 552, "log10_of_the_prefactor_of_exp(−ΔH/RT)_per_s": 16.9}}, "300 °C": {"log10_of_the_rate_per_s": {"ωB97M-V": -33.5, "PBE0-D3(BJ)": -31.4, "r²SCAN-D4": -31.5, "ωB97M(2)": -31.6, "CCSD(T)": -32.1}, "spread_across_methods_in_powers_of_ten": 2.1, "in_ωB97M-V": {"set_by": "the products' parting", "ΔH_kJ_per_mol": 552, "log10_of_the_prefactor_of_exp(−ΔH/RT)_per_s": 16.8}}, "400 °C": {"log10_of_the_rate_per_s": {"ωB97M-V": -26.0, "PBE0-D3(BJ)": -24.2, "r²SCAN-D4": -24.4, "ωB97M(2)": -24.5, "CCSD(T)": -24.9}, "spread_across_methods_in_powers_of_ten": 1.8, "in_ωB97M-V": {"set_by": "the products' parting", "ΔH_kJ_per_mol": 552, "log10_of_the_prefactor_of_exp(−ΔH/RT)_per_s": 16.8}}}, "species": [{"species": "BeCl2", "name": "beryllium dichloride", "formula": "BeCl2", "spin": "singlet", "starts_relaxed": {"by the learned potential": 8, "by DFT, until clearly higher": 3}, "in_PBE0-D3(BJ)": {"bonds_to_the_centre": [{"ligand": "Cl", "count": 2, "distances_Å": {"Be–Cl": 1.797}, "bond_order": 0.52, "relaxed_force_constant_N_per_m": 317, "ligand's_intrinsic_charge_e": -0.76}], "angles_degrees": {"Cl–Be–Cl": [180]}, "centre's_charge_e": {"intrinsic": 1.52, "Bader": 1.7}, "dipole_moment_D": 0.0, "highest_filled_level_eV": -9.59, "orbital_gap_eV": 8.92, "zero_point_energy_kJ_per_mol": 12.0, "entropy_at_298_K_J_per_mol_K": 252, "strongest_harmonic_infrared_bands_[cm⁻¹,km/mol]": [[239, 86], [1139, 429]], "atoms_Å": "Be 0.000 0.000 0.000; Cl -1.547 0.350 0.845; Cl 1.547 -0.350 -0.845"}}, {"species": "BeCl", "name": "beryllium monochloride", "formula": "BeCl", "spin": "doublet", "⟨S²⟩_in_ωB97M-V": 0.751, "starts_relaxed": {"by the learned potential": 8, "by DFT, until clearly higher": 1}, "in_PBE0-D3(BJ)": {"bonds_to_the_centre": [{"ligand": "Cl", "count": 1, "distances_Å": {"Be–Cl": 1.808}, "bond_order": 0.47, "relaxed_force_constant_N_per_m": 291, "ligand's_intrinsic_charge_e": -0.88}], "centre's_charge_e": {"intrinsic": 0.88, "Bader": 0.89}, "centre's_intrinsic_spin_population": 0.88, "dipole_moment_D": 0.9, "highest_filled_level_eV": -6.34, "orbital_gap_eV": 4.2, "zero_point_energy_kJ_per_mol": 5.0, "entropy_at_298_K_J_per_mol_K": 218, "strongest_harmonic_infrared_bands_[cm⁻¹,km/mol]": [[829, 129]], "atoms_Å": "Be 0.000 0.000 0.000; Cl 0.184 0.727 1.645"}}, {"species": "Cl", "name": "chlorine atom", "formula": "Cl", "smiles": "[Cl]", "spin": "doublet", "⟨S²⟩_in_ωB97M-V": 0.752}], "run_times": ["search over shapes, conformers and spins, with the learned potential OrbMol-v2, 2 runs (2 to 3 atoms): 10 to 12 s each on 4 vCPUs (AMD EPYC, Intel Xeon).", "PBE0-D3(BJ) relaxations and vibrations, in the DFT code, 3 runs (1 to 3 atoms): 5 to 17 s each on 4 vCPUs (AMD EPYC, Intel Xeon).", "single points in four functionals, with PBE0's charges and bond orders, in the DFT code, 3 runs (1 to 3 atoms): 7 to 11 s each on 4 vCPUs (AMD EPYC, Intel Xeon).", "CCSD(T) in a triple-zeta basis, and MP2 in a quadruple-zeta one, in the DFT code, 3 runs (1 to 3 atoms): 4 to 5 s each on 4 vCPUs (AMD EPYC).", "PBE0-D3(BJ) single points of the two unrelaxed fragments, in the DFT code (2 atoms): 6 s on 4 vCPUs (AMD EPYC)."]}